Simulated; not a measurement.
{"material": "amorphous SiO₂/largely crystalline HfO₂ with an oxide layer of Y", "family": "dipole layers between amorphous silica and largely crystalline hafnia", "design": {"dopant": "Y", "codopant": null, "share": 50}, "added_cations_1e14_per_cm2": {"Y": 7.26}, "method": "Learned potentials made this structure. NEP89 quenched the two films, and PET-MAD relaxed them, and then, with every mass set to 25 u, melted the middle of the stack at 5000 K, held it at 3200 K for 4.5 ps, cooled it to 1400 K in 9 ps and then to 100 K, and relaxed it. r²SCAN at 500 eV (PAW, Γ point, dipole correction) then relaxed it for up to 12 steps, towards 0.12 eV/Å. Atoms tagged 0 stayed where the potentials put them, and those tagged 2 moved as one body. The undoped stacks' and crystalline oxides' values were calculated beforehand in the DFT code, with the same PAW files. A threshold shift is the vacuum step of a blank, which is the same stack with a layer of HfO₂, less this stack's.", "check_against_measurements": "This method missed its check: for six elements, differences between mean shifts were 0.32 V off, where 0.25 was allowed and predicting no change gives 0.44. That supports a large change's direction, and not its size. The other quantities are unchecked. Measured with Y alone, in other stacks: −0.14 V for 0.1 nm of its oxide, and −0.22 V for 0.7 nm (Zheng et al., IEEE Transactions on Electron Devices, 2022).", "limits": "There is no silicon channel, gate metal or fixed charge, and the layer was put at the interface by hand. The potentials have no explicit long-range electrostatics. PET-MAD's energies favour large dipoles more than r²SCAN's do, so it probably exaggerates differences between layers. The slab's free faces can set its gap. The melt's height is fixed by an assumed volume for each oxide, which the added thickness mostly repeats.", "note": "This is one small glass. Its step scatters from glass to glass by 0.6 to 1.2 V, depending on the layer, so only the mean of many is a prediction. A state's shares are as the DFT code divides it among the atoms, and another division would give other shares.", "zero_of_the_shifts": "The blank only adds HfO₂ to HfO₂, which should shift nothing, yet its vacuum step lies 0.26 ± 0.05 V from that of the stack with no layer, for an unknown cause. So the zero of these shifts is unsure by about that much, and those from the blank were mostly more negative than the measured ones.", "threshold_shift_of_all_cells_V": {"mean": -0.468, "standard_error": 0.07, "cells": 128, "mean_from_the_stack_with_no_layer": -0.203}, "r2SCAN": {"vacuum_step_hafnia_less_silica_eV": -0.995, "slab_gap_eV": 4.303, "highest_filled_state_shares": {"O": 0.95, "Si": 0.0, "Hf": 0.05, "Y": 0.0}, "lowest_empty_state_shares": {"O": 0.39, "Si": 0.0, "Hf": 0.61, "Y": 0.0}, "threshold_shift_V": -1.391, "largest_force_left_eV_per_angstrom": 1.85, "dopants": {"Y": {"effective_coordination_number": 5.2, "oxygen_bond_angstrom": 2.265, "share_of_its_oxygens_on_Si": 0.55, "share_of_its_oxygens_on_Hf": 0.48}}, "Si_O_Si_bridges": 40, "oxygens_on_one_Si": 16, "O_O_bonds": 0}, "structure_from_the_learned_potentials": {"cell_angstrom": [10.5, 10.5, 29.0], "elements": "O Si Si Si O O O Si O O O Si Si O Si O Si Si Si O Si O O Si O O O Si Si O O O O O Si O O Si O O Si O O O O Si O O Si O O O O Si O Si O O O Si Si O O Si O O O O O O O O Hf O O Hf O O O O Hf O O Hf Hf O Hf O O O Hf O Hf O O O O O Hf O Hf O O O Hf O O Hf O O Hf Hf O O Hf O O O O Hf Hf O O O O Hf O Hf O O Hf O O O Hf O O O Hf O Hf O O Hf Y O O O O O O Y O Y Y O Y O O Y O O Y Y", "tags": "11100011111001000110111001011001110001011000001100101011000001110010000121212211121221122211111221212111221211112122221122111122221211222222112111111111111111111111", "positions_angstrom": [[7.198, 9.338, 14.774], [3.436, 2.844, 10.979], [6.756, 6.867, 8.982], [1.159, 3.825, 5.85], [6.919, 7.622, 5.866], [6.469, 1.469, 6.087], [10.122, 3.937, 9.696], [9.495, 2.64, 10.509], [2.399, 8.641, 12.661], [1.286, 9.85, 10.629], [5.704, 0.777, 9.781], [8.874, 3.632, 6.175], [10.361, 4.846, 8.351], [10.082, 5.663, 16.576], [3.841, 4.795, 5.654], [1.033, 4.197, 7.437], [7.846, 0.888, 6.764], [7.32, 0.801, 9.887], [4.252, 0.096, 9.897], [4.77, 3.497, 5.255], [6.15, 6.781, 11.905], [10.162, 1.232, 9.988], [4.821, 7.394, 12.618], [8.081, 8.376, 6.75], [1.217, 0.791, 8.087], [0.728, 6.719, 14.518], [1.856, 8.238, 7.268], [3.998, 8.789, 12.493], [0.552, 0.044, 9.361], [8.982, 2.022, 6.469], [10.392, 9.069, 8.719], [8.042, 6.17, 9.614], [2.053, 3.164, 11.676], [9.547, 8.857, 19.027], [2.26, 1.358, 6.984], [3.602, 4.779, 7.253], [3.718, 9.927, 8.477], [0.586, 5.317, 15.273], [2.317, 4.683, 5.061], [7.879, 2.292, 10.363], [5.617, 9.484, 15.064], [7.567, 8.204, 8.309], [1.594, 2.268, 5.835], [10.159, 4.002, 5.224], [4.715, 6.122, 5.332], [6.066, 3.047, 6.138], [3.759, 4.899, 13.885], [7.898, 10.061, 10.713], [0.318, 7.854, 7.743], [0.245, 6.421, 8.517], [4.319, 9.504, 11.093], [8.157, 9.908, 6.208], [3.319, 1.314, 10.408], [4.162, 3.597, 8.195], [9.656, 2.902, 12.1], [5.0, 4.22, 13.131], [7.372, 3.883, 5.614], [3.384, 2.216, 7.796], [7.768, 0.681, 8.35], [3.17, 9.232, 7.101], [5.41, 7.195, 6.342], [3.901, 3.847, 9.749], [6.103, 5.18, 12.305], [1.017, 9.445, 12.235], [5.585, 6.609, 7.857], [2.811, 0.039, 6.208], [4.63, 3.028, 12.077], [9.612, 7.793, 6.622], [8.996, 4.578, 7.498], [4.389, 8.449, 6.41], [5.712, 3.369, 7.71], [10.228, 8.42, 12.292], [4.224, 0.035, 23.51], [1.982, 5.061, 16.136], [5.696, 0.036, 22.125], [3.126, 0.184, 19.849], [2.932, 8.793, 23.882], [8.216, 7.034, 21.931], [8.327, 2.393, 15.252], [7.022, 8.816, 20.121], [0.484, 1.894, 18.563], [8.22, 3.535, 21.932], [2.009, 0.405, 18.153], [4.224, 3.536, 23.513], [6.808, 5.288, 22.416], [8.259, 5.478, 14.655], [3.289, 0.57, 16.4], [5.691, 7.037, 22.123], [0.125, 1.785, 23.933], [0.125, 8.787, 23.935], [5.841, 1.7, 18.505], [9.694, 8.86, 15.957], [0.688, 5.154, 18.216], [6.528, 3.63, 17.918], [1.779, 5.293, 20.23], [2.971, 0.037, 21.924], [5.372, 8.784, 23.938], [2.23, 8.841, 20.198], [9.476, 3.535, 23.513], [4.558, 5.579, 16.878], [1.558, 5.29, 22.411], [1.838, 1.776, 20.306], [7.169, 7.015, 18.019], [9.912, 3.448, 17.929], [1.561, 1.788, 22.41], [0.44, 7.039, 22.12], [7.256, 0.097, 17.917], [6.811, 1.786, 22.418], [4.395, 1.925, 19.964], [9.78, 1.299, 19.927], [5.987, 8.743, 18.127], [8.337, 7.053, 19.783], [5.696, 3.537, 22.126], [6.959, 5.6, 20.215], [1.56, 8.788, 22.408], [0.445, 0.038, 22.119], [0.123, 5.287, 23.935], [5.37, 5.287, 23.939], [1.807, 7.029, 18.052], [3.128, 3.498, 19.906], [9.474, 7.036, 23.512], [8.222, 0.03, 21.932], [4.255, 5.125, 19.729], [2.58, 1.89, 15.178], [10.179, 0.555, 17.233], [8.362, 0.011, 19.808], [2.969, 3.538, 21.928], [9.479, 0.034, 23.512], [8.182, 5.288, 23.886], [8.185, 1.788, 23.887], [0.443, 9.18, 17.4], [2.929, 5.292, 23.882], [1.903, 3.471, 18.352], [4.682, 10.262, 18.594], [6.81, 8.786, 22.416], [2.964, 7.046, 21.926], [0.444, 3.538, 22.12], [2.932, 1.789, 23.881], [4.221, 7.038, 23.511], [5.373, 1.786, 23.938], [2.941, 6.966, 19.783], [4.669, 7.5, 18.911], [8.182, 8.786, 23.889], [5.788, 5.486, 18.506], [9.088, 7.507, 14.212], [2.258, 9.19, 16.293], [4.176, 2.18, 17.37], [6.954, 1.484, 20.17], [5.17, 8.349, 16.205], [5.894, 3.538, 14.314], [4.556, 9.556, 13.831], [3.074, 7.076, 16.028], [9.784, 5.893, 19.347], [8.412, 0.33, 15.912], [1.068, 2.369, 13.346], [0.099, 3.98, 14.534], [8.036, 3.742, 13.451], [0.769, 0.242, 13.129], [7.598, 7.352, 12.372], [8.773, 8.15, 10.617], [5.902, 7.216, 10.338], [5.282, 0.363, 15.868], [8.391, 4.149, 16.536], [3.916, 3.762, 15.785]]}, "structure_after_r2SCAN": {"cell_angstrom": [10.5, 10.5, 29.0], "elements": "O Si Si Si O O O Si O O O Si Si O Si O Si Si Si O Si O O Si O O O Si Si O O O O O Si O O Si O O Si O O O O Si O O Si O O O O Si O Si O O O Si Si O O Si O O O O O O O O Hf O O Hf O O O O Hf O O Hf Hf O Hf O O O Hf O Hf O O O O O Hf O Hf O O O Hf O O Hf O O Hf Hf O O Hf O O O O Hf Hf O O O O Hf O Hf O O Hf O O O Hf O O O Hf O Hf O O Hf Y O O O O O O Y O Y Y O Y O O Y O O Y Y", "tags": "11100011111001000110111001011001110001011000001100101011000001110010000121212211121221122211111221212111221211112122221122111122221211222222112111111111111111111111", "positions_angstrom": [[7.729, 9.31, 14.2], [3.364, 2.86, 10.903], [6.74, 6.877, 8.972], [1.159, 3.825, 5.85], [6.919, 7.622, 5.866], [6.469, 1.469, 6.087], [10.13, 3.924, 9.672], [9.498, 2.626, 10.445], [2.44, 8.922, 12.735], [1.239, 9.981, 10.689], [5.674, 0.88, 9.748], [8.874, 3.632, 6.175], [10.361, 4.846, 8.351], [10.39, 5.766, 16.151], [3.841, 4.795, 5.654], [1.033, 4.197, 7.437], [7.846, 0.888, 6.764], [7.285, 0.846, 9.871], [4.248, 0.149, 9.843], [4.77, 3.497, 5.255], [6.082, 6.804, 11.851], [10.064, 1.21, 9.875], [4.75, 7.448, 12.612], [8.081, 8.376, 6.75], [1.217, 0.791, 8.087], [0.75, 6.423, 13.799], [1.856, 8.238, 7.268], [4.035, 8.924, 12.424], [0.53, 0.043, 9.34], [8.982, 2.022, 6.469], [10.392, 9.069, 8.719], [7.997, 6.159, 9.619], [1.963, 3.203, 11.536], [10.189, 8.837, 18.499], [2.26, 1.358, 6.984], [3.602, 4.779, 7.253], [3.718, 9.927, 8.477], [0.888, 5.343, 14.883], [2.317, 4.683, 5.061], [7.851, 2.336, 10.382], [6.197, 9.51, 14.617], [7.567, 8.204, 8.309], [1.594, 2.268, 5.835], [10.159, 4.002, 5.224], [4.715, 6.122, 5.332], [6.066, 3.047, 6.138], [3.841, 5.072, 13.745], [7.812, 10.113, 10.727], [0.318, 7.854, 7.743], [0.245, 6.421, 8.517], [4.327, 9.501, 10.975], [8.157, 9.908, 6.208], [3.27, 1.32, 10.369], [4.162, 3.597, 8.195], [9.726, 2.828, 12.02], [4.969, 4.245, 12.983], [7.372, 3.883, 5.614], [3.384, 2.216, 7.796], [7.768, 0.681, 8.35], [3.17, 9.232, 7.101], [5.41, 7.195, 6.342], [3.871, 3.884, 9.727], [6.015, 5.19, 12.106], [0.939, 9.483, 12.256], [5.585, 6.609, 7.857], [2.811, 0.039, 6.208], [4.536, 3.021, 12.009], [9.612, 7.793, 6.622], [8.996, 4.578, 7.498], [4.389, 8.449, 6.41], [5.712, 3.369, 7.71], [10.234, 8.393, 12.167], [4.868, 0.081, 22.886], [2.276, 5.337, 15.775], [6.341, 0.082, 21.501], [3.79, 0.225, 19.243], [3.576, 8.838, 23.258], [8.861, 7.08, 21.306], [8.712, 2.232, 14.752], [7.653, 8.838, 19.524], [1.171, 1.87, 17.914], [8.864, 3.581, 21.308], [2.684, 0.343, 17.54], [4.868, 3.581, 22.888], [7.452, 5.334, 21.792], [8.445, 5.155, 14.29], [3.86, 0.428, 15.765], [6.336, 7.082, 21.498], [0.769, 1.831, 23.309], [0.769, 8.832, 23.311], [6.476, 1.639, 17.819], [10.286, 8.652, 15.548], [1.261, 5.217, 17.726], [7.104, 3.61, 17.366], [2.434, 5.299, 19.592], [3.615, 0.082, 21.3], [6.016, 8.83, 23.314], [2.885, 8.888, 19.624], [10.12, 3.581, 22.889], [5.002, 5.522, 16.428], [2.202, 5.336, 21.787], [2.483, 1.843, 19.65], [7.802, 7.012, 17.414], [10.592, 3.492, 17.524], [2.206, 1.833, 21.785], [1.084, 7.084, 21.496], [7.961, 0.035, 17.299], [7.456, 1.831, 21.794], [5.056, 1.973, 19.322], [10.469, 1.267, 19.258], [6.665, 8.762, 17.574], [8.972, 7.084, 19.18], [6.34, 3.582, 21.501], [7.588, 5.622, 19.613], [2.205, 8.834, 21.784], [1.089, 0.083, 21.495], [0.767, 5.333, 23.311], [6.014, 5.333, 23.314], [2.305, 7.16, 17.582], [3.806, 3.525, 19.285], [10.118, 7.082, 22.888], [8.866, 0.075, 21.308], [4.92, 5.16, 19.204], [2.879, 1.773, 14.753], [10.882, 0.527, 16.584], [9.002, 0.033, 19.181], [3.613, 3.584, 21.304], [10.123, 0.079, 22.887], [8.827, 5.334, 23.262], [8.829, 1.834, 23.263], [1.105, 9.074, 16.905], [3.573, 5.338, 23.258], [2.643, 3.547, 17.628], [5.37, 10.224, 18.108], [7.454, 8.832, 21.791], [3.609, 7.091, 21.302], [1.088, 3.584, 21.496], [3.577, 1.834, 23.257], [4.865, 7.084, 22.886], [6.017, 1.831, 23.314], [3.584, 7.02, 19.178], [5.305, 7.506, 18.3], [8.827, 8.831, 23.264], [6.417, 5.491, 17.936], [9.249, 7.235, 14.054], [2.872, 9.072, 15.714], [4.716, 2.043, 16.791], [7.597, 1.489, 19.498], [5.806, 8.28, 15.642], [5.856, 3.474, 14.1], [4.891, 9.748, 13.596], [3.82, 7.001, 15.389], [10.44, 5.9, 18.971], [9.251, 0.154, 15.134], [1.123, 2.306, 13.238], [0.536, 3.861, 14.535], [7.893, 3.489, 13.134], [0.444, 0.177, 13.248], [7.531, 7.314, 12.34], [8.675, 8.185, 10.636], [5.876, 7.291, 10.304], [5.958, 0.337, 15.505], [9.014, 3.944, 16.073], [3.91, 3.724, 15.631]]}, "run_times": ["melt and quench of 2 cells with the learned potential PET-MAD, 64 runs (164 atoms): 2,638 to 8,267 s each on 4 vCPUs (AMD EPYC, Intel Xeon).", "r²SCAN relaxation, 128 runs (164 atoms): 107 to 719 s each on 16 vCPUs (AMD EPYC, Intel Xeon).", "HSE06 single point, 4 runs (164 atoms): 399 to 619 s each on 16 vCPUs (AMD EPYC, Intel Xeon)."]}